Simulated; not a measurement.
{"formula": "SiC", "crystal": "4H-SiC", "space_group": "P6_3mc", "property": "how much a point defect lowers the lattice thermal conductivity", "of": {"defect": "Fe on Si's site", "site": "2b (0.3333, 0.6667, 0.25)", "charge": -1, "unpaired_electrons": 5, "guest's_distance_from_that_site_in_r²SCAN_Å": 0.0, "masses_amu": {"Fe": 55.8, "Si": 28.1}, "1e20_per_cm3_as_percent_of_the_atoms": 0.1}, "series": ["Defects on Si's site in 4H-SiC, at a charge of −1, as scatterers of heat", "Fe on Si's site in 4H-SiC, at each charge, as a scatterer of heat", "Fe on Si's site in different crystals, at a charge of −1, as a scatterer of heat"], "method": {"programs": "VASP 6.6.1 for the forces, phono3py 4.13 for three-phonon scattering and the Boltzmann equation, FourPhonon 1.3 for four-phonon scattering, and our own scripts for the sum over the three lowest branches, isotope scattering (by Tamura's formula), relaxations, force constants and T-matrix", "steps": ["The defect's spin and starting structure were taken from a separate search of ours in VASP, among several structures. By that search's energies in r²SCAN, set against HSE06's band edges, this is its stable charge for Fermi levels from 1.42 to 3.12 eV above the valence-band top, in a gap of 3.14 eV.", "It was relaxed in r²SCAN in supercells of 72 and 256 sites, and from r²SCAN's structure in HSE06 and in PBEsol in 72, each at that method's own lattice constants, in a uniform background charge, with its spin held. Since one k-point can distort a defect in the small supercell, r²SCAN relaxed it there with 3 symmetric ones, and the force that one alone then leaves was taken out of the other two methods' relaxations. Its distances and stretching constants are given for the large supercell in r²SCAN, and for the small one in the other two. ", "In each of those, force constants were calculated for the guest and its first neighbours, and for any far-moved or spin-bearing atoms and their neighbours, by moves of ±0.02 Å, with symmetry used for equivalent atoms. In r²SCAN's small supercell that was done for the nearest 17 atoms, out to about the second neighbours, and every method takes the outer ones' part from there. HSE06 and PBEsol take the change from the small supercell to the large one from r²SCAN. Further out, to about 8 Å, the change in the force constants comes from the defect's strain and the pure crystal's third-order constants.", "Each phonon's rate of scattering is the T-matrix's, which holds to all orders for one defect in an endless crystal (after Mingo and others, 2010). It's averaged over the defect's orientations, multiplied by the concentration, and added to the phonon's other rates. A rate that is given for a frequency is a weighted mean over the phonons within about 12% of it, each scaled to it as the fourth power (or within about 20% and as the square, for the pure crystal's). So near a sharp resonance it can be far from the rate at that very frequency. Mass and bonds interfere, so their separate parts don't add up to the whole. A resonance here is a frequency at which one scattering channel's phase shift rises through an odd multiple of π/2, where that channel scatters as strongly as it can. It may be sharp or very broad, and is counted only if the shift goes on by at least 0.1π before it falls back. The shifts are found with the crystal's spectrum smoothed over about 0.2% of its highest frequency, so a resonance that needs a sharper feature of that spectrum, such as a flat band's edge, isn't counted. In 200 tests on coarser grids of frequencies and wavevectors, 96% gave the same result within 3%. In the others the lowest resonance moved by up to 60%, or was found on only one grid.", "The pure crystal was relaxed in each method, at 0 K and with no thermal expansion. HSE06's was relaxed in r²SCAN with the hybrid's change in the forces and stress added, as found in a supercell of 72 atoms.", "Its harmonic force constants come from moving each atom by ±0.02 Å, in r²SCAN in a supercell of 256 atoms. HSE06's and PBEsol's are those, plus the method's own difference from r²SCAN in 72 atoms. Each supercell has one k-point, away from Γ, and a cutoff of 420 eV. The dipoles' long-range part has VASP's Born charges in PBEsol, and the electronic permittivity in r²SCAN from our DFT code. It's multiplied by 1.02 in HSE06 and 0.92 in PBEsol, as fitted to their distant force constants.", "Its third- and fourth-order constants were fitted to the forces in small, randomly shaken supercells, in r²SCAN and in PBEsol. HSE06 has no fit of its own. It takes r²SCAN's, with the third order multiplied by 1.03, the ratio of the two methods' cubic forces in one shaken supercell.", "The conductivity is the lattice's alone, with three-phonon, four-phonon and natural isotope scattering, and is a mean over directions unless one is named. Relaxation times were summed over a mesh of 3,703 wavevectors, except in the three lowest branches, which our own script summed over 6,000 distinct ones that crowd towards Γ. There the three- and four-phonon rates are interpolated, with the three-phonon ones near Γ calculated on meshes two and four times as fine. For longer waves than were calculated, both are taken to fall as the square of the frequency. What the full solution of the Boltzmann equation adds to the relaxation times' result was taken from a mesh of 1,125 wavevectors, and the tunnelling between branches was added."], "known_error": "This method missed our pass mark against measurements at 300 K. For 11 impurities that give few free carriers, r²SCAN's added thermal resistivity is typically off by a factor of 1.6, either way, where the mark was 1.5. The worst three are off by 2.5 to 3, and the conductivity itself typically by 22%. Of 21 pairs of their samples that differ clearly, 15 are in the right order. A twelfth impurity gave no result. It's much worse for dopants that give free carriers. For five in Si, 3C-SiC and GaN, the measured added resistivity is typically four times r²SCAN's, and can be far more, probably because the carriers' own scattering is left out. So these values aren't those of a crystal with that many free carriers. The change in the force constants is cut off beyond the nearest atoms, in every method alike. Against r²SCAN's own forces for a frozen sound wave, on ten dopants, that put the bonds' part of the scattering off by about 10% in the middle of the acoustic band, and by a typical factor of 1.5 (2.7 at worst) at the lowest frequencies tested, either way. Against published calculations of 12 defects, r²SCAN's added resistivity is within 40% for nine. For three shallow dopants it's about two to four times smaller than theirs, which we haven't explained."}, "results": {"r²SCAN": {"mean_conductivity_at_300_K_without_free_carriers_W_per_m_K": {"pure": 412, "1e17 per cm³": 411, "1e18 per cm³": 403, "1e19 per cm³": 350, "1e20 per cm³": 215, "1e21 per cm³": 96.5}, "defects_per_cm3_that_lower_it_by": {"a tenth": 5.7e+18, "half": 1.2e+20}, "with_1e20_defects_per_cm3": {"fall_at_300_K_percent": 48, "added_thermal_resistivity_at_300_K_m_K_per_kW": 2.2, "conductivity_at_300_K_with_part_of_the_scattering_W_per_m_K": {"the change of mass alone": 268, "the change of the bonds alone": 302}, "other_conductivities_W_per_m_K": {"across c, at 300 K": {"pure": 438, "with_defects": 221}, "along c, at 300 K": {"pure": 360, "with_defects": 205}, "at 200 K": {"pure": 898, "with_defects": 390}, "at 400 K": {"pure": 260, "with_defects": 153}, "at 600 K": {"pure": 150, "with_defects": 101}, "with boundaries that limit free paths to 20 nm, at 300 K": {"pure": 32.1, "with_defects": 25.3}, "with boundaries that limit free paths to 100 nm, at 300 K": {"pure": 93.8, "with_defects": 54.7}, "with boundaries that limit free paths to 1000 nm, at 300 K": {"pure": 233, "with_defects": 106}}, "below_which_half_of_the_heat_is_carried_by_relaxation_times_at_300_K": {"frequency_THz": {"pure": 5.1}, "free_path_nm": {"pure": 700}}, "mean_scattering_rates_of_phonons_at_300_K_per_ns": {"2 THz": {"by_the_defects": 0.15, "by_their_mass_alone": 0.076, "by_their_bonds_alone": 0.062, "in_the_pure_crystal": 1.9}, "3 THz": {"by_the_defects": 0.99, "by_their_mass_alone": 0.44, "by_their_bonds_alone": 0.32, "in_the_pure_crystal": 6.6}, "4 THz": {"by_the_defects": 4.9, "by_their_mass_alone": 1.8, "by_their_bonds_alone": 1.1, "in_the_pure_crystal": 6.6}, "6 THz": {"by_the_defects": 190, "by_their_mass_alone": 22, "by_their_bonds_alone": 7.7, "in_the_pure_crystal": 22}, "8 THz": {"by_the_defects": 110, "by_their_mass_alone": 100, "by_their_bonds_alone": 57, "in_the_pure_crystal": 30}, "12 THz": {"by_the_defects": 79, "by_their_mass_alone": 46, "by_their_bonds_alone": 57, "in_the_pure_crystal": 100}}}, "lowest_resonance": {"frequency_THz": 6.5}, "the_guest's_neighbours": [{"to": "4 C", "distance_Å": 2.0, "stretching_constant_eV_per_Å2": 8.4}], "Si's_neighbours_in_the_pure_crystal": [{"to": "4 C", "distance_Å": 1.89, "stretching_constant_eV_per_Å2": 10.0}], "principal_stiffnesses_against_moving_that_atom_alone_eV_per_Å2": {"Fe": [17.2, 17.8, 17.8], "Si in the pure crystal": [25.7, 26.5, 26.5]}}, "HSE06": {"mean_conductivity_at_300_K_without_free_carriers_W_per_m_K": {"pure": 454, "1e17 per cm³": 453, "1e18 per cm³": 443, "1e19 per cm³": 379, "1e20 per cm³": 228, "1e21 per cm³": 99.9}, "defects_per_cm3_that_lower_it_by": {"a tenth": 5.1e+18, "half": 1e+20}, "with_1e20_defects_per_cm3": {"fall_at_300_K_percent": 50, "added_thermal_resistivity_at_300_K_m_K_per_kW": 2.2, "conductivity_at_300_K_with_part_of_the_scattering_W_per_m_K": {"the change of mass alone": 289, "the change of the bonds alone": 327}, "other_conductivities_W_per_m_K": {"across c, at 300 K": {"pure": 482, "with_defects": 234}, "along c, at 300 K": {"pure": 396, "with_defects": 217}, "at 200 K": {"pure": 973, "with_defects": 404}, "at 400 K": {"pure": 287, "with_defects": 163}, "at 600 K": {"pure": 165, "with_defects": 109}, "with boundaries that limit free paths to 20 nm, at 300 K": {"pure": 33.0, "with_defects": 26.1}, "with boundaries that limit free paths to 100 nm, at 300 K": {"pure": 98.2, "with_defects": 57.2}, "with boundaries that limit free paths to 1000 nm, at 300 K": {"pure": 251, "with_defects": 111}}, "below_which_half_of_the_heat_is_carried_by_relaxation_times_at_300_K": {"frequency_THz": {"pure": 5.1}, "free_path_nm": {"pure": 820}}, "mean_scattering_rates_of_phonons_at_300_K_per_ns": {"2 THz": {"by_the_defects": 0.16, "by_their_mass_alone": 0.076, "by_their_bonds_alone": 0.068, "in_the_pure_crystal": 1.8}, "3 THz": {"by_the_defects": 1.0, "by_their_mass_alone": 0.44, "by_their_bonds_alone": 0.34, "in_the_pure_crystal": 6.0}, "4 THz": {"by_the_defects": 5.2, "by_their_mass_alone": 1.8, "by_their_bonds_alone": 1.1, "in_the_pure_crystal": 5.9}, "6 THz": {"by_the_defects": 190, "by_their_mass_alone": 22, "by_their_bonds_alone": 8.3, "in_the_pure_crystal": 20}, "8 THz": {"by_the_defects": 110, "by_their_mass_alone": 99, "by_their_bonds_alone": 61, "in_the_pure_crystal": 30}, "12 THz": {"by_the_defects": 76, "by_their_mass_alone": 46, "by_their_bonds_alone": 50, "in_the_pure_crystal": 91}}}, "lowest_resonance": {"frequency_THz": 6.6}, "the_guest's_neighbours": [{"to": "4 C", "distance_Å": 1.99, "stretching_constant_eV_per_Å2": 9.2}], "Si's_neighbours_in_the_pure_crystal": [{"to": "4 C", "distance_Å": 1.88, "stretching_constant_eV_per_Å2": 10.5}], "principal_stiffnesses_against_moving_that_atom_alone_eV_per_Å2": {"Fe": [18.1, 18.6, 18.6], "Si in the pure crystal": [26.4, 27.1, 27.1]}}, "PBEsol": {"mean_conductivity_at_300_K_without_free_carriers_W_per_m_K": {"pure": 415, "1e17 per cm³": 414, "1e18 per cm³": 405, "1e19 per cm³": 348, "1e20 per cm³": 208, "1e21 per cm³": 91.5}, "defects_per_cm3_that_lower_it_by": {"a tenth": 5.2e+18, "half": 1e+20}, "with_1e20_defects_per_cm3": {"fall_at_300_K_percent": 50, "added_thermal_resistivity_at_300_K_m_K_per_kW": 2.4, "conductivity_at_300_K_with_part_of_the_scattering_W_per_m_K": {"the change of mass alone": 268, "the change of the bonds alone": 296}, "other_conductivities_W_per_m_K": {"across c, at 300 K": {"pure": 440, "with_defects": 213}, "along c, at 300 K": {"pure": 363, "with_defects": 198}, "at 200 K": {"pure": 888, "with_defects": 367}, "at 400 K": {"pure": 262, "with_defects": 149}, "at 600 K": {"pure": 151, "with_defects": 99.1}, "with boundaries that limit free paths to 20 nm, at 300 K": {"pure": 31.6, "with_defects": 24.7}, "with boundaries that limit free paths to 100 nm, at 300 K": {"pure": 92.0, "with_defects": 52.8}, "with boundaries that limit free paths to 1000 nm, at 300 K": {"pure": 230, "with_defects": 102}}, "below_which_half_of_the_heat_is_carried_by_relaxation_times_at_300_K": {"frequency_THz": {"pure": 4.9}, "free_path_nm": {"pure": 850}}, "mean_scattering_rates_of_phonons_at_300_K_per_ns": {"2 THz": {"by_the_defects": 0.18, "by_their_mass_alone": 0.088, "by_their_bonds_alone": 0.078, "in_the_pure_crystal": 2.2}, "3 THz": {"by_the_defects": 1.2, "by_their_mass_alone": 0.53, "by_their_bonds_alone": 0.41, "in_the_pure_crystal": 6.0}, "4 THz": {"by_the_defects": 6.4, "by_their_mass_alone": 2.2, "by_their_bonds_alone": 1.4, "in_the_pure_crystal": 5.8}, "6 THz": {"by_the_defects": 230, "by_their_mass_alone": 30, "by_their_bonds_alone": 11, "in_the_pure_crystal": 23}, "8 THz": {"by_the_defects": 99, "by_their_mass_alone": 84, "by_their_bonds_alone": 70, "in_the_pure_crystal": 35}, "12 THz": {"by_the_defects": 83, "by_their_mass_alone": 40, "by_their_bonds_alone": 65, "in_the_pure_crystal": 100}}}, "lowest_resonance": {"frequency_THz": 6.3}, "the_guest's_neighbours": [{"to": "4 C", "distance_Å": 1.98, "stretching_constant_eV_per_Å2": 8.5}], "Si's_neighbours_in_the_pure_crystal": [{"to": "4 C", "distance_Å": 1.89, "stretching_constant_eV_per_Å2": 10.1}], "principal_stiffnesses_against_moving_that_atom_alone_eV_per_Å2": {"Fe": [16.4, 16.8, 16.8], "Si in the pure crystal": [24.6, 25.3, 25.3]}}}, "agreement": "At 300 K, 1e20 of these defects per cm³ lower the mean conductivity by 48% in r²SCAN, 50% in HSE06 and 50% in PBEsol. So the methods agree closely on the added resistivity, whose largest value is 1.10 times the smallest. Beside that of the Si that it replaces, the guest's mean stiffness is 33% lower in r²SCAN, 31% lower in HSE06 and 33% lower in PBEsol. In every method the changes of mass and of the bonds scatter about equally. The lowest resonance is at 6.5 THz in r²SCAN, 6.6 THz in HSE06 and 6.3 THz in PBEsol.", "structure": {"host": {"cell_in_Å": {"r²SCAN": {"a": 3.076, "c": 10.071}, "HSE06": {"a": 3.069, "c": 10.048}, "PBEsol": {"a": 3.079, "c": 10.08}}, "sites_in_r²SCAN": [["Si", "2a", 0.0, 0.0, 0.0], ["Si", "2b", 0.3333, 0.6667, 0.25], ["C", "2a", 0.0, 0.0, 0.1874], ["C", "2b", 0.3333, 0.6667, 0.4381]], "starting_structure": "a calculated one from the Alexandria database"}, "the_guest's_place_in_r²SCAN_as_fractions_of_the_cell": [0.334, 0.667, 0.25], "nearby_atoms_in_r²SCAN_in_Å_from_the_guest_with_x_along_a_and_y_in_the_plane_of_a_and_b": [["Fe", 0.0, 0.0, 0.0], ["C", 0.0, -1.88, -0.67], ["C", 0.0, 0.0, 2.0], ["C", -1.63, 0.94, -0.67], ["C", 1.63, 0.94, -0.67], ["Si", -1.55, 2.66, -0.01], ["Si", 1.53, -2.67, -0.01], ["Si", 3.07, 0.01, -0.01], ["Si", 1.54, 2.66, -0.01], ["Si", -3.07, 0.01, -0.01], ["Si", -1.53, -2.67, -0.01], ["Si", 0.0, -1.79, -2.51], ["Si", 0.0, -1.77, 2.52], ["Si", -1.55, 0.89, -2.51], ["Si", -1.53, 0.88, 2.52], ["Si", 1.54, 0.89, -2.51], ["Si", 1.53, 0.88, 2.52]]}, "notes": {"on all the methods": ["These values are for this defect alone, spread at random, with no clusters or precipitates. The higher concentrations may be far more than the crystal can dissolve.", "A charged defect comes with free carriers or with other defects that balance its charge, and their own scattering is left out, as is any heat that carriers conduct. For a shallow dopant, the free carriers can scatter more than the dopant does.", "The charge's pull on the ions is included only within the supercell. In 16 tests in r²SCAN, carrying it on to 11 Å by Coulomb's law typically raised the added resistivity by about 10% (from −4 to +21%), so it's probably a little low here, unless other charges screen that pull. The rates at the lowest frequencies typically rose by half, and at most nearly threefold, while some others fell. In 56 more tests it moved the lowest resonance by over 10% in about a tenth, and at most by a factor of two.", "Scattering by the defect's spin, or by its hopping between equivalent distortions, is left out.", "Spin–orbit coupling is left out.", "In r²SCAN, the added resistivity at 1e20 per cm³ changes by 2.3% without the finest mesh of wavevectors, by relaxation times, and by under 0.1% if the second neighbours' own force constants come from the strain alone.", "The pure crystal's own force constants and scattering rates were calculated once beforehand, in 392 core-hours, which the runs below leave out.", "VASP prints its BRMIX warning once in a charged cell's first, rough run, since that starts from neutral atoms' density. That one is harmless."]}, "run_times": ["r²SCAN relaxation in VASP, 2 runs (72 to 256 atoms): 614 to 2,711 s each on 32 vCPUs (AMD EPYC).", "r²SCAN relaxation in VASP (72 atoms): 136 s on 16 vCPUs (AMD EPYC).", "r²SCAN force constants in VASP, 2 runs (72 atoms): 1,199 to 3,119 s each on 16 vCPUs (Intel Xeon).", "the change in the force constants, and the supercell's stability, 4 runs: 2 to 3 s each on 4 vCPUs (AMD EPYC, Intel Xeon).", "r²SCAN force constants in VASP, 3 runs (256 atoms): 3,274 to 5,681 s each on 32 vCPUs (AMD EPYC, Intel Xeon).", "the T-matrix, and the Boltzmann equation in phono3py, 3 runs: 288 to 391 s each on 16 vCPUs (AMD EPYC, Intel Xeon).", "the scattering's phase shifts, for any resonances, 3 runs: 51 to 62 s each on 16 vCPUs (AMD EPYC).", "HSE06 relaxation in VASP (72 atoms): 448 s on 16 vCPUs (Intel Xeon).", "HSE06 single point, with the orbitals' phases, in VASP (72 atoms): 260 s on 16 vCPUs (Intel Xeon).", "HSE06 force constants in VASP, 2 runs (72 atoms): 1,098 to 1,779 s each on 16 vCPUs (AMD EPYC, Intel Xeon).", "PBEsol relaxation in VASP (72 atoms): 175 s on 16 vCPUs (AMD EPYC).", "PBEsol force constants in VASP (72 atoms): 695 s on 16 vCPUs (AMD EPYC)."]}